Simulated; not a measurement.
{"formula": "LaMgGeF", "space_group": "P4/nmm", "property": "refractive index and optical absorption", "method": {"name": "r²SCAN by independent particles, moved to HSE06's gap, without excitons, local fields, phonons or spin–orbit coupling", "program": "dft", "known_error": "In our tests on 54 crystals with direct gaps over 1.2 eV, it missed the refractive index measured below the gap by 3% on average, while Abbe numbers were about a quarter too high, and absorption near the edge was often only half the measured."}, "notes": ["r²SCAN misplaces the f levels of La, so the transitions from or to them are unreliable."], "caution": "Some of these results are doubtful; see the notes after them.", "values": {"refractive_index_at_long_wavelengths": 3.86, "electronic_permittivity": 14.9, "refractive_index_at_589_nm": 3.68, "refractive_index_at_589_nm_by_polarisation": {"across c": 3.04, "along c": 5.08}, "birefringence_at_long_wavelengths": 0.546, "birefringence_at_589_nm": 2.045, "abbe_number": null, "onset_of_direct_absorption_at_1_per_μm_eV": 0.58, "onset_above_band_gap_eV": 0.17, "onset_of_direct_absorption_at_10_per_μm_eV": 1.5, "direct_absorption_at_589_nm_per_μm": 38, "efficiency_of_an_ideal_solar_cell_0.5_μm_thick_by_direct_absorption_percent": 9.5}, "structure": {"origin_choice": 2, "cell": {"a": 4.201, "c": 9.117}, "sites": [["La", "2c", 0.25, 0.25, 0.3327], ["Mg", "2a", 0.75, 0.25, 0], ["Ge", "2c", 0.25, 0.25, 0.8087], ["F", "2b", 0.75, 0.25, 0.5]], "relaxed_in": "r²SCAN", "starting_structure": "a calculated one from the Alexandria database"}, "ground_state": {"method": "r²SCAN", "program": "dft", "energy_above_hull_meV_per_atom": 4, "magnetic_order": "none"}, "notes_on_the_results": {"notes": ["Every transition is moved up by 0.11 eV, which makes the least direct gap 0.41 eV, as in HSE06. That is also its band gap.", "The transition across r²SCAN's least direct gap, at Γ, is forbidden or nearly so: its Kane energy 2|p|²/m is under 0.01 eV. The first transition at that point whose mean Kane energy is 1 eV or more lies 0.61 eV higher.", "Some polarisation reaches 1 per μm at 0.55 eV, and at 1.28 eV all of them do, a spread of 0.73 eV. By axis, it is first reached at 0.55 eV across c and 1.28 eV along c. In between, the strongest absorption falls back to 2.0 per μm, at 0.88 eV.", "Up to 7 eV, the mean ε₂, smoothed by 0.1 eV, has peaks of 17 at 1.9 eV, 19 at 2.6 eV and 14 at 3.6 eV.", "Light of 589 nm lies above the direct gap, so the index there is the real part of a complex one, which we haven't tested and which can change fast with the wavelength. The mean index doesn't rise from 656 nm to 486, where it is 4.36 and 3.81, so it has no Abbe number.", "Sunlight (AM1.5G) offers 66.9 mA/cm² above the band gap of 0.41 eV, of which a film 500 nm thick on a mirror, with no reflection at its front, absorbs 62.3. With only the radiative loss of a perfect absorber with that gap, a film's efficiency would be 9.5%.", "Spin–orbit coupling, which is left out, narrows the least direct gap by 0.09 eV, and may move the onsets by as much.", "The onsets share the error of HSE06's gap. In our tests on 27 semiconductors to which it gave under 1 eV, HSE06 missed the measured gap by 0.2 eV on average.", "The remaining notes are on the crystal's structure and ground state.", "In r²SCAN, a gap as narrow as this crystal's is often half the real one, or less."]}, "run_times": {"this_property": ["HSE06 single point with band energies, 6 runs (8 atoms, 147 k-points): from 19 s (bands at 2 k-points) to 26 s (bands at 6 k-points) on 16 vCPUs (AMD EPYC), summing to 2.2 min.", "r²SCAN single point with independent-particle optics (8 atoms, 196 k-points, 98-point k-mesh for the optics, 98 bands, k·p interpolation between the k-points): 45 s on 4 vCPUs (AMD EPYC).", "r²SCAN single point with independent-particle optics (8 atoms, 196 k-points, 1 k-point for the optics, 35 empty bands): 13 s on 4 vCPUs (AMD EPYC).", "Together these used 39 vCPU-minutes."]}}